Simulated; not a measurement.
{"material": "amorphous Hf₀.₈Al₀.₂O₁.₉ on GaN", "family": "amorphous insulators on GaN and silicon carbide", "design": {"channel": "GaN", "host": "Hf", "guest": "Al", "share": 0.2, "nitrogen": 0}, "what": "one cell of amorphous Hf₀.₈Al₀.₂O₁.₉", "formula": "Al8Hf32O76", "method": "Quenched from the melt with the learned potential PET-MAD, which also gave the vibrations, and relaxed with its cell in r²SCAN (our DFT code). The gap with vibrations is from one snapshot, so its difference from the gap at rest is noisy. A gap is at Γ. It passes over one filled level for every 20 anions, and up to as many empty ones that are spread over fewer than ten atoms. The optical permittivity is from r²SCAN in VASP.", "check_against_measurements": {"summary": "Barriers for holes were compared with 18 photoemission values from three groups, mostly of simple oxides on GaN. A change of insulator within one group's values was 0.63 eV off, against 1.03 eV for predicting no change, but among the metal oxides alone it was hardly better than predicting no change. Barriers for electrons failed the same check (1.6 eV off, no better than no change), and oxynitrides, the interface's own dipole and the other properties are unchecked.", "properties": {"barrier for holes": {"bar": "missed, with an error in a change of 0.63 eV, where 0.5 was allowed and predicting no change gives 1.03", "least_change_taken_as_resolved": "0.65 eV"}}, "failed": {"barrier for electrons": "an error in a change of 1.63 eV, against a bar of 0.50 and 1.60 for predicting no change"}}, "known_limit": "Against 12 measured cases on GaN and SiC, ten of this method's conduction edges were within about 0.8 eV, as often high as low. MgO's was about 3 eV too low, and that of an oxide of Al and Ti 1.5 eV too high. So a change in the barrier for electrons between insulators was no better than predicting none.", "caveats": ["By our own rule, a cell is partly crystallised if its cations' strongest Bragg peak is over half a perfect crystal's. Glassy ones have 0.15 to 0.4 of it, and some lie between.", "The hybrid's gaps of these glasses can miss those of real films by about 2 eV either way. Silica's is 9.9 eV against a measured 8.9 (Afanas'ev and Stesmans, 2000), and MgO's barriers on GaN are 2.3 eV for holes and 0.1 for electrons, against a measured 1.2 and 2.8 (Supardan and colleagues, 2019)."], "quench_ps": 13.8, "partly_crystallised": false, "density_g_cm3": 7.997, "optical_permittivity_zz": 3.853, "gap_ev": {"r2scan": 4.643, "hse06": 5.745, "dielectric_dependent_pbe0": 6.592, "dielectric_dependent_pbe0_with_vibrations": 6.288}, "cations": {"Al": {"anions_around": 4.375, "median_bond_angstrom": 1.781}, "Hf": {"anions_around": 6.188, "median_bond_angstrom": 2.1}}, "largest_force_left_ev_angstrom": 0.053, "structure_from_learned_potential": {"lattice_angstrom": [[11.426, 0.0, 0.0], [0.0, 11.426, 0.0], [0.0, 0.0, 11.426]], "sites_fractional": [["O", 0.5649, 0.1254, 0.2133], ["O", 0.3854, 0.8643, 0.7424], ["O", 0.1839, 0.7209, 0.5774], ["O", 0.3489, 0.6294, 0.714], ["O", 0.9679, 0.3404, 0.5919], ["O", 0.2033, 0.8465, 0.3462], ["O", 0.2623, 0.7257, 0.9251], ["Hf", 0.9846, 0.5945, 0.8392], ["O", 0.5761, 0.5792, 0.2931], ["O", 0.9397, 0.4207, 0.3627], ["O", 0.0211, 0.0989, 0.7031], ["O", 0.8145, 0.9683, 0.4025], ["O", 0.157, 0.3055, 0.4556], ["O", 0.2785, 0.908, 0.1328], ["Hf", 0.8533, 0.291, 0.2906], ["O", 0.2074, 0.4895, 0.5962], ["Hf", 0.5038, 0.7186, 0.693], ["Hf", 0.2999, 0.385, 0.3729], ["O", 0.8038, 0.5909, 0.8132], ["O", 0.89, 0.9825, 0.8562], ["O", 0.8269, 0.8578, 0.0214], ["Hf", 0.6564, 0.8847, 0.9839], ["Hf", 0.9697, 0.0196, 0.332], ["Hf", 0.4569, 0.0063, 0.8192], ["Hf", 0.6222, 0.7483, 0.2544], ["O", 0.9207, 0.1741, 0.4298], ["Hf", 0.7377, 0.8455, 0.5116], ["O", 0.7804, 0.6704, 0.1835], ["O", 0.5926, 0.8508, 0.3967], ["Al", 0.197, 0.0349, 0.1114], ["Hf", 0.7627, 0.1161, 0.5148], ["Hf", 0.5293, 0.1873, 0.3774], ["O", 0.5622, 0.3176, 0.5237], ["O", 0.5901, 0.8587, 0.6204], ["O", 0.4301, 0.3842, 0.7222], ["O", 0.4397, 0.8015, 0.2335], ["Al", 0.1242, 0.5498, 0.2165], ["O", 0.6003, 0.6047, 0.5972], ["O", 0.181, 0.2568, 0.7212], ["O", 0.4343, 0.5653, 0.0545], ["Hf", 0.9712, 0.9295, 0.7087], ["O", 0.3894, 0.5156, 0.4652], ["Al", 0.1729, 0.8564, 0.4956], ["O", 0.229, 0.6543, 0.1675], ["O", 0.0007, 0.6851, 0.9831], ["Al", 0.9943, 0.706, 0.5875], ["O", 0.7471, 0.4943, 0.4677], ["O", 0.3119, 0.4097, 0.9291], ["O", 0.6419, 0.923, 0.1721], ["Hf", 0.4644, 0.9082, 0.4981], ["Hf", 0.0515, 0.466, 0.5016], ["Hf", 0.9246, 0.7469, 0.1212], ["Al", 0.2834, 0.7859, 0.2271], ["O", 0.5909, 0.0657, 0.4951], ["O", 0.1522, 0.5346, 0.8387], ["O", 0.4941, 0.1341, 0.7143], ["O", 0.1211, 0.4731, 0.0796], ["Hf", 0.3359, 0.2846, 0.058], ["O", 0.4907, 0.961, 0.9937], ["O", 0.1287, 0.0773, 0.2447], ["Hf", 0.5663, 0.4838, 0.4508], ["Hf", 0.2528, 0.0683, 0.3764], ["O", 0.569, 0.7198, 0.8553], ["O", 0.2927, 0.3672, 0.2008], ["O", 0.3305, 0.1181, 0.1302], ["O", 0.3498, 0.2127, 0.4075], ["Hf", 0.8453, 0.5763, 0.33], ["Al", 0.3055, 0.6164, 0.5594], ["O", 0.8311, 0.7352, 0.6156], ["O", 0.7602, 0.7212, 0.3887], ["O", 0.169, 0.5062, 0.356], ["O", 0.8513, 0.1012, 0.2056], ["O", 0.6464, 0.5096, 0.9988], ["Hf", 0.0652, 0.2069, 0.5692], ["O", 0.6741, 0.2682, 0.8725], ["Al", 0.5504, 0.6326, 0.9804], ["O", 0.0312, 0.7517, 0.7469], ["Hf", 0.7484, 0.4309, 0.8831], ["O", 0.2895, 0.9622, 0.5232], ["O", 0.6427, 0.9841, 0.8303], ["Hf", 0.918, 0.0196, 0.0345], ["O", 0.9721, 0.6247, 0.4532], ["O", 0.9753, 0.2869, 0.1695], ["O", 0.4063, 0.744, 0.5262], ["O", 0.922, 0.433, 0.9168], ["O", 0.9737, 0.9075, 0.1865], ["Hf", 0.2257, 0.7744, 0.769], ["O", 0.6971, 0.4254, 0.7149], ["O", 0.1515, 0.9381, 0.7728], ["Hf", 0.0231, 0.3266, 0.0172], ["O", 0.6011, 0.7405, 0.0722], ["Hf", 0.4505, 0.9738, 0.1661], ["O", 0.5025, 0.3678, 0.3168], ["O", 0.7405, 0.188, 0.6721], ["O", 0.7312, 0.0624, 0.0193], ["O", 0.3182, 0.0931, 0.8766], ["O", 0.1659, 0.2364, 0.9784], ["Hf", 0.1532, 0.1116, 0.8404], ["Hf", 0.5703, 0.2877, 0.6982], ["Hf", 0.7632, 0.1171, 0.8356], ["Hf", 0.7777, 0.562, 0.6329], ["O", 0.0935, 0.023, 0.9978], ["Al", 0.7007, 0.0678, 0.1736], ["O", 0.5032, 0.3153, 0.074], ["O", 0.9897, 0.6192, 0.2267], ["O", 0.021, 0.8582, 0.54], ["O", 0.7091, 0.2153, 0.3703], ["O", 0.4208, 0.0124, 0.3455], ["O", 0.82, 0.9764, 0.6214], ["Hf", 0.2643, 0.4129, 0.7512], ["Hf", 0.2609, 0.5699, 0.0016], ["O", 0.7417, 0.4111, 0.2179], ["O", 0.9169, 0.1862, 0.9452], ["Hf", 0.5737, 0.4434, 0.161], ["O", 0.9687, 0.5567, 0.6534], ["O", 0.0975, 0.0528, 0.4621]]}, "structure_after_r2scan": {"lattice_angstrom": [[11.313, -0.251, -0.249], [-0.251, 11.444, -0.124], [-0.249, -0.124, 11.469]], "sites_fractional": [["O", 0.5659, 0.1246, 0.2106], ["O", 0.3898, 0.8621, 0.7489], ["O", 0.1866, 0.7178, 0.5845], ["O", 0.3582, 0.6265, 0.7163], ["O", 0.9758, 0.3361, 0.595], ["O", 0.2052, 0.8431, 0.3529], ["O", 0.2843, 0.724, 0.9358], ["Hf", 0.9886, 0.5932, 0.8425], ["O", 0.5737, 0.5805, 0.295], ["O", 0.9324, 0.4233, 0.3659], ["O", 0.0332, 0.0938, 0.7034], ["O", 0.8159, 0.9699, 0.404], ["O", 0.1582, 0.3089, 0.4565], ["O", 0.2676, 0.9024, 0.1395], ["Hf", 0.8484, 0.2926, 0.2869], ["O", 0.2079, 0.4921, 0.5989], ["Hf", 0.5106, 0.7264, 0.6926], ["Hf", 0.2936, 0.3807, 0.3597], ["O", 0.8059, 0.5931, 0.8149], ["O", 0.8855, 0.98, 0.852], ["O", 0.8177, 0.8496, 0.0119], ["Hf", 0.6441, 0.8777, 0.9803], ["Hf", 0.9656, 0.0274, 0.3304], ["Hf", 0.4495, 0.0146, 0.8223], ["Hf", 0.6198, 0.7498, 0.2549], ["O", 0.9242, 0.1783, 0.4255], ["Hf", 0.7439, 0.8459, 0.5133], ["O", 0.7728, 0.6705, 0.1824], ["O", 0.5942, 0.8493, 0.3994], ["Al", 0.1907, 0.0278, 0.1155], ["Hf", 0.7691, 0.1202, 0.5124], ["Hf", 0.5275, 0.189, 0.3732], ["O", 0.5543, 0.3189, 0.5195], ["O", 0.5987, 0.8633, 0.6202], ["O", 0.4387, 0.3836, 0.7284], ["O", 0.4372, 0.8022, 0.2344], ["Al", 0.1161, 0.5502, 0.2135], ["O", 0.6019, 0.6103, 0.5997], ["O", 0.1925, 0.2594, 0.721], ["O", 0.4401, 0.5565, 0.0598], ["Hf", 0.9746, 0.9252, 0.712], ["O", 0.3855, 0.5139, 0.4634], ["Al", 0.1806, 0.851, 0.5031], ["O", 0.2307, 0.6496, 0.1725], ["O", 0.001, 0.6873, 0.9866], ["Al", 0.0024, 0.7049, 0.5919], ["O", 0.7442, 0.5004, 0.4686], ["O", 0.3071, 0.4095, 0.9288], ["O", 0.6392, 0.9221, 0.1722], ["Hf", 0.4719, 0.9138, 0.4977], ["Hf", 0.0507, 0.4647, 0.5025], ["Hf", 0.9165, 0.7461, 0.1185], ["Al", 0.2807, 0.7844, 0.2338], ["O", 0.5939, 0.0699, 0.4921], ["O", 0.1606, 0.548, 0.8376], ["O", 0.4837, 0.1271, 0.7018], ["O", 0.1139, 0.4767, 0.0741], ["Hf", 0.3363, 0.2712, 0.0445], ["O", 0.4818, 0.9578, 0.9935], ["O", 0.1267, 0.0737, 0.2454], ["Hf", 0.5621, 0.4852, 0.4485], ["Hf", 0.2531, 0.0593, 0.3774], ["O", 0.5757, 0.7223, 0.8598], ["O", 0.2892, 0.3568, 0.1873], ["O", 0.3275, 0.1119, 0.1293], ["O", 0.3457, 0.2115, 0.3993], ["Hf", 0.8416, 0.5782, 0.3293], ["Al", 0.3075, 0.6154, 0.5606], ["O", 0.8405, 0.7409, 0.6205], ["O", 0.7656, 0.725, 0.3874], ["O", 0.1638, 0.4995, 0.349], ["O", 0.8474, 0.1055, 0.2067], ["O", 0.6458, 0.5088, 0.9933], ["Hf", 0.0764, 0.2087, 0.5716], ["O", 0.6701, 0.2651, 0.8652], ["Al", 0.5506, 0.6275, 0.9785], ["O", 0.039, 0.751, 0.7548], ["Hf", 0.7444, 0.4322, 0.8782], ["O", 0.2969, 0.9635, 0.5274], ["O", 0.6286, 0.9849, 0.8288], ["Hf", 0.9122, 0.0139, 0.0293], ["O", 0.9775, 0.6261, 0.4553], ["O", 0.9723, 0.2947, 0.1699], ["O", 0.4064, 0.7462, 0.5305], ["O", 0.9203, 0.4294, 0.9106], ["O", 0.9642, 0.9095, 0.1829], ["Hf", 0.2322, 0.7667, 0.7809], ["O", 0.697, 0.4234, 0.7086], ["O", 0.1676, 0.9383, 0.7872], ["Hf", 0.0162, 0.3245, 0.0165], ["O", 0.5903, 0.7393, 0.075], ["Hf", 0.4467, 0.9713, 0.1643], ["O", 0.5009, 0.3673, 0.3113], ["O", 0.7395, 0.1858, 0.6704], ["O", 0.7273, 0.0551, 0.0163], ["O", 0.3323, 0.1257, 0.8905], ["O", 0.1553, 0.2385, 0.974], ["Hf", 0.161, 0.1143, 0.8413], ["Hf", 0.5675, 0.2818, 0.69], ["Hf", 0.7591, 0.1157, 0.8323], ["Hf", 0.7774, 0.5659, 0.6354], ["O", 0.0894, 0.0248, 0.9964], ["Al", 0.6972, 0.0667, 0.167], ["O", 0.505, 0.3103, 0.0687], ["O", 0.9844, 0.6208, 0.2248], ["O", 0.0316, 0.8585, 0.5507], ["O", 0.7089, 0.2245, 0.3769], ["O", 0.4224, 0.0127, 0.345], ["O", 0.8279, 0.9811, 0.6201], ["Hf", 0.2748, 0.4209, 0.752], ["Hf", 0.2633, 0.5675, 0.0079], ["O", 0.7404, 0.4162, 0.2173], ["O", 0.9053, 0.1833, 0.946], ["Hf", 0.5692, 0.4455, 0.1576], ["O", 0.9673, 0.5564, 0.6545], ["O", 0.0991, 0.056, 0.4621]]}, "run_times": ["r²SCAN and HSE06 on the channel's crystal in our DFT code (4 atoms): 11 s on 16 vCPUs (Intel Xeon).", "melt, quench and vibrations of the glass with PET-MAD, 6 runs (116 atoms): 1,861 to 2,797 s each on 4 vCPUs (AMD EPYC).", "r²SCAN relaxation of the glass in our DFT code, 6 runs (116 atoms): 190 to 754 s each on 16 vCPUs (AMD EPYC, Intel Xeon).", "levels of the glass in our DFT code, once with HSE06 and twice with dielectric-dependent PBE0, 6 runs (116 atoms): 586 to 992 s each on 16 vCPUs (AMD EPYC, Intel Xeon).", "melt and quench of the insulator on the channel with PET-MAD, 10 runs (293 atoms): 662 to 1,706 s each on 16 vCPUs (AMD EPYC, Intel Xeon).", "r²SCAN relaxation of the stack in our DFT code, 10 runs (383 atoms): 480 to 2,943 s each on 16 vCPUs (AMD EPYC, Intel Xeon)."]}